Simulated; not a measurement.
{"formula": "AgVWO6", "space_group": "P-31c", "property": "elastic stiffness", "method": {"name": "r²SCAN, from the stresses under strains of about 1% with the atoms relaxed, at 0 K", "program": "dft", "known_error": "In our tests of r²SCAN on semiconductors and insulators without moments, the bulk modulus was typically 6% from the measured one (167 crystals), and the shear modulus 4%, mostly too high (57)."}, "notes": ["The constants are the independent ones, in Voigt's notation, with x along a and y in the plane of a and b.", "The first three moduli are a polycrystal's, as Hill's means of Reuss's and Voigt's bounds, and they give the sound speeds and the Debye temperature. The hydrostatic bulk modulus is a single crystal's, in the limit of zero pressure. The minimum conductivity is Cahill's estimate of what vibrations alone would carry in the same solid fully disordered, at high temperature, and isn't the crystal's.", "An elastically stable crystal can still have unstable vibrations.", "The values leave out spin–orbit coupling.", "The remaining notes are on the crystal's structure and ground state.", "r²SCAN puts Cu's and Ag's filled d levels too high, so such a compound's gap is typically 0.8 to 1.5 eV too narrow, and can close."], "caution": "Some of these results are doubtful; see the notes after them.", "structure": {"cell": {"a": 5.041, "c": 9.904}, "sites": [["Ag", "2b", 0, 0, 0], ["V", "2c", "1/3", "2/3", 0.25], ["W", "2d", "2/3", "1/3", 0.25], ["O", "12i", 0.0057, 0.3834, 0.1431]], "relaxed_in": "r²SCAN", "starting_structure": "a calculated one from the Alexandria database"}, "values": {"bulk_modulus_GPa": 91.0, "shear_modulus_GPa": 31.4, "young_modulus_GPa": 84.6, "poisson_ratio": 0.35, "elastically_stable": true, "elastic_constants_GPa": {"C11": 230, "C12": 144, "C13": 43.5, "C33": 77.8, "C44": 18.1, "C15": 4.7}, "density_g_per_cm3": 6.68, "hydrostatic_bulk_modulus_GPa": 71.1, "bulk_modulus_bounds_GPa": [71.1, 111], "shear_modulus_bounds_GPa": [26.6, 36.3], "universal_anisotropy_index": 2.4, "bulk_over_shear_modulus": 2.9, "young_moduli_along_x_y_z_GPa": [133, 133, 67.7], "linear_compressibilities_along_x_y_z_per_TPa": [1.36, 1.36, 11.3], "longitudinal_sound_speed_km_per_s": 4.46, "transverse_sound_speed_km_per_s": 2.17, "mean_sound_speed_km_per_s": 2.44, "debye_temperature_K": 316, "minimum_lattice_thermal_conductivity_W_per_m_K": 0.93}, "ground_state": {"method": "r²SCAN", "program": "dft", "energy_above_hull_meV_per_atom": 94, "magnetic_order": "none"}, "notes_on_the_results": {"notes": ["The crystal is so anisotropic that its polycrystal's moduli are only a rough guide."]}, "run_times": {"this_property": ["r²SCAN relaxation in a fixed cell for the elastic constants, 5 runs (18 atoms, 320 k-points): from 9 s (1 step) to 50 s (6 steps) on 16 vCPUs (AMD EPYC), summing to 2.9 min."]}}